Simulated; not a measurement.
{"material": "amorphous Si₄₉Al₃₄Mg₁₇ oxide", "nominal_atomic_percent": {"Al": 12.78, "Mg": 6.39, "O": 62.41, "Si": 18.42}, "how_its_cells_were_made": "The learned potential PET-MAD-S 1.6 cooled 6 melts of about 97 atoms (starting temperature 3600 to 4300 K) at 80 to 94 K/ps, with its pressure corrected to DFT's, to 45% of their starting temperature, and then to 300 K in a few ps. VASP, in r²SCAN+rVV10 without spin, then relaxed each glass's atoms and volume at 0 K. Springs kept the hot anions from pairing. So fast a quench leaves more disorder than a real glass has, and the composition may really crystallise or unmix.", "cell": "Number 5 of 6. One cell's values scatter about the glass's.", "atoms_in_the_cell": {"Al": 12, "Mg": 6, "O": 60, "Si": 18}, "structure": {"method": "A learned potential's quench, last relaxed in r²SCAN+rVV10 by our DFT code.", "cubic_cell_side_angstrom": 10.597, "positions_angstrom": {"Al": [[10.38, 9.78, 1.89], [8.59, 9.47, 9.9], [1.47, 1.57, 7.47], [7.64, 10.29, 6.85], [1.93, 8.08, 6.78], [0.54, 6.7, 10.44], [6.54, 2.63, 6.06], [3.27, 2.37, 2.78], [6.35, 6.83, 4.62], [9.34, 1.74, 5.6], [7.36, 2.95, 0.11], [2.47, 3.68, 4.98]], "Mg": [[3.46, 6.11, 10.0], [0.91, 5.26, 3.11], [5.16, 3.17, 8.66], [5.03, 8.47, 7.41], [5.96, 8.66, 0.36], [1.28, 1.27, 10.51]], "O": [[2.5, 6.51, 7.3], [7.49, 8.15, 9.63], [7.78, 1.37, 6.36], [6.42, 3.97, 7.19], [9.05, 9.56, 2.94], [6.23, 10.22, 7.97], [7.41, 2.21, 1.68], [2.96, 4.35, 3.18], [3.64, 4.56, 5.94], [3.12, 8.92, 7.86], [4.86, 1.18, 9.78], [9.7, 1.48, 3.96], [8.08, 9.39, 5.47], [7.18, 10.41, 10.44], [1.55, 2.38, 3.33], [5.18, 6.38, 7.25], [0.11, 5.68, 1.33], [4.85, 10.01, 1.15], [5.46, 8.25, 5.4], [2.96, 1.55, 1.15], [0.14, 0.95, 1.59], [0.24, 3.34, 10.43], [4.94, 2.45, 2.43], [7.3, 6.05, 5.83], [9.53, 6.61, 9.85], [2.78, 0.72, 6.79], [3.53, 2.22, 4.66], [5.88, 3.97, 10.5], [8.52, 4.27, 0.25], [3.81, 9.02, 3.41], [7.43, 5.79, 8.55], [9.98, 9.25, 0.27], [1.37, 2.88, 6.24], [1.97, 2.67, 8.84], [8.89, 10.02, 8.18], [4.94, 6.16, 3.84], [2.79, 10.25, 10.16], [0.93, 4.88, 5.03], [6.52, 4.53, 2.41], [6.82, 6.4, 0.51], [0.68, 0.49, 8.77], [10.14, 3.53, 2.36], [3.92, 4.72, 8.64], [6.75, 2.8, 4.36], [2.47, 6.77, 2.91], [1.65, 5.34, 9.9], [1.96, 8.24, 5.07], [4.37, 5.69, 1.29], [7.53, 7.51, 3.58], [4.8, 0.06, 5.27], [7.11, 2.05, 9.18], [1.24, 9.05, 2.57], [1.9, 7.77, 10.12], [10.49, 0.73, 6.53], [0.44, 8.73, 7.39], [9.4, 3.45, 5.98], [6.42, 9.79, 3.45], [5.05, 2.03, 6.85], [4.43, 7.98, 9.78], [0.29, 4.54, 7.85]], "Si": [[10.46, 10.17, 7.71], [0.06, 2.01, 2.83], [9.97, 4.25, 0.92], [7.87, 9.07, 3.87], [5.1, 9.42, 4.3], [3.98, 1.26, 5.91], [3.73, 5.49, 7.22], [3.01, 8.78, 9.49], [6.66, 5.55, 7.18], [2.32, 8.37, 3.52], [5.96, 5.12, 1.04], [3.78, 5.75, 2.88], [7.93, 6.6, 9.83], [6.35, 0.62, 9.32], [3.96, 0.47, 0.43], [6.44, 2.89, 2.79], [1.11, 4.0, 9.17], [0.23, 4.08, 6.28]]}}, "density": {"method": "The volume that VASP's r²SCAN+rVV10 gave after the learned potential's quench.", "known_error": "It was 4% from the measured density (root mean square) in 45 oxide glasses and dense films.", "g_per_cm3": 2.7}, "thermal_conductivity": {"method": "Calculated by the harmonic theory of Allen and Feldman, in r²SCAN+rVV10 without spin, by our plane-wave PAW DFT code. That relaxed the cell's atoms again at its volume, to 0.003 eV/Å, and found its force constants by perturbation theory, at 500 eV and Γ. They were interpolated to 4×4×4 wavevectors, with the long-ranged forces of the Born charges. A mode's diffusivity sums its couplings to the others by the heat flux, and we gave that sum's delta function a Gaussian's standard deviation of 1.5 meV, which is four spacings of the lower half of the modes. The modes have Bose–Einstein statistics, and the structure is frozen at every temperature. Anharmonicity, the long free paths of sound waves, any electrons' heat and a film's interfaces are left out.", "known_error": "It usually reads low, and it failed its check on films. For about 55 bulk oxide glasses at room temperature, it gave a median 0.8 of the measured value, and 0.65 to 1.1 for eight in ten. About a quarter of those were measured as diffusivities, which we multiplied by our own heat capacities. For 19 oxide and nitride films the median was 0.8 too, but that range was 0.5 to 1.6, and it predicted the changes between one laboratory's films no better than assuming none. In–Zn and In–Ga–Zn oxides read 0.45 to 0.75, and no oxide of Hf or Zr could be checked. Other temperatures are nearly unchecked, and the cold values can be much lower still, as Si₃N₄'s was at 100 K.", "at_300_k_w_per_m_k": 1.07, "along_x_y_and_z_at_300_k_w_per_m_k": [1.12, 1.04, 1.04], "by_temperature_w_per_m_k": {"100 K": 0.497, "150 K": 0.717, "200 K": 0.873, "250 K": 0.985, "300 K": 1.07, "400 K": 1.18, "500 K": 1.24, "600 K": 1.28}}, "dielectric_response": {"method": "Perturbation theory in r²SCAN+rVV10 by our DFT code, on a shifted 2×2×2 mesh, with the ions' part from the harmonic modes at Γ. One soft mode can dominate that part in a cell.", "known_error": "These weren't themselves checked against measurements. In 356 oxide cells both constants were a median 2% above those of a method in VASP, whose static constant erred by about 25% against measured oxides. That one was 1.6 to 1.8 times too high for five of nine films with much La or Zr, and only 0.4 to 0.6 of the four highest measured constants, those of Nb₂O₅, SrTa₂O₆, LaLuO₃ and a bismuth borate.", "electronic_dielectric_constant": 2.5, "static_dielectric_constant": 6.77, "mean_born_charges_e": {"Al": 2.75, "Mg": 2.11, "O": -1.69, "Si": 3.1}}, "run_times": ["r²SCAN+rVV10 relaxation, perturbation theory with a field and Allen–Feldman sums in our DFT code (96 atoms): 393 s on 16 vCPUs (AMD EPYC)."]}